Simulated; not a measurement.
{"formula": "Cs4UBr7", "space_group": "C2/m", "property": "electric field gradients and quadrupole couplings", "method": {"name": "r²SCAN+U (U = 1 eV on uranium)", "program": "dft", "known_error": "In our tests on 74 crystals, none a known magnet or with a U, 83 quadrupole couplings lay typically 10% from the measured ones, but small ones can be far off, and in four salts with nearly degenerate d orbitals Fe's Mössbauer splittings were mostly 1.6 to 3 times too large."}, "notes": ["The gradients are for atoms at rest. Vzz is the tensor's principal value of largest size. A coupling is the size of eQVzz/h, for the isotope's tabulated quadrupole moment Q (Stone, IAEA, INDC(NDS)-0833, 2021). A site's number counts its element's sites in the structure's order.", "Spin–orbit coupling is left out, which can move the gradients at and beside U. In our tests it moved some heavy elements' by next to nothing, and Bi's in Bi₂Se₃ by over half.", "The gradients are those of the magnetic state, whose order, uneven filling of the orbitals or slight distortion can give a site a gradient or an asymmetry that the structure's symmetry forbids. Where it makes a site's atoms differ, the largest is given. An NQR line leaves out the hyperfine field of that order, which would split it.", "The remaining notes are on the crystal's structure and ground state.", "The ground state's moments on uranium are the spins alone, without the orbital moments that spin–orbit coupling brings. The real moments on uranium, and their order, may be quite different, or they may vanish.", "In our tests on UO₂, CeO₂ and CeF₃, the gap in r²SCAN+U was about 1 to 3 eV too narrow (against the measured gaps in Chen and Kaltsoyannis, J. Phys. Chem. C 126, 11426, 2022; Lukens et al., Chemical Science, 2023; and Itoh et al., Journal of Luminescence, 2009).", "With spin–orbit coupling a gap in r²SCAN+U is usually too narrow, so it needn't be nearer the real one than the gap without.", "r²SCAN+U can choose the wrong magnetic order, or give one to a crystal that really has none."], "caution": "Some of these results are doubtful; see the notes after them.", "structure": {"cell": {"a": 18.198, "b": 5.939, "c": 12.343, "beta": 124.19}, "sites": [["Cs", "4i", 0.2681, 0, 0.6559], ["Cs", "4i", 0.4249, 0, 0.237], ["U", "2a", 0, 0, 0], ["Br", "2b", 0, 0.5, 0], ["Br", "4i", 0.078, 0, 0.2774], ["Br", "4i", 0.1714, 0, 0.036], ["Br", "4i", 0.3613, 0, 0.4591]], "relaxed_in": "r²SCAN+U (U = 1 eV on uranium)", "starting_structure": "a calculated one from the Alexandria database"}, "values": {"sites": {"Cs1": {"Vzz_1e21_V_per_m2": -5.78, "asymmetry": 0.8, "isotope": "133Cs", "quadrupole_coupling_size_MHz": 0.48, "highest_NQR_line_MHz": 0.096}, "Cs2": {"Vzz_1e21_V_per_m2": 5.72, "asymmetry": 0.32, "isotope": "133Cs", "quadrupole_coupling_size_MHz": 0.475, "highest_NQR_line_MHz": 0.101}, "U": {"Vzz_1e21_V_per_m2": null}, "Br1": {"Vzz_1e21_V_per_m2": 12.2, "asymmetry": 0.14, "Vzz_axis": "along b (towards a neighbouring U)", "isotope": "79Br", "quadrupole_coupling_size_MHz": 91.4, "highest_NQR_line_MHz": 45.8}, "Br2": {"Vzz_1e21_V_per_m2": 4.32, "asymmetry": 0.81, "Vzz_axis": "towards a neighbouring U", "isotope": "79Br", "quadrupole_coupling_size_MHz": 32.2, "highest_NQR_line_MHz": 17.8}, "Br3": {"Vzz_1e21_V_per_m2": 5.33, "asymmetry": 0.69, "Vzz_axis": "towards a neighbouring U", "isotope": "79Br", "quadrupole_coupling_size_MHz": 39.8, "highest_NQR_line_MHz": 21.4}, "Br4": {"Vzz_1e21_V_per_m2": 1.6, "asymmetry": 0.73, "Vzz_axis": "towards a neighbouring Cs", "isotope": "79Br", "quadrupole_coupling_size_MHz": 11.9, "highest_NQR_line_MHz": 6.47}}}, "ground_state": {"method": "r²SCAN+U", "program": "dft", "energy_above_hull_meV_per_atom": 51, "magnetic_order": "ferromagnetic", "kind_of_order_is_decided_in_this_method": false}, "notes_on_the_results": {"notes": ["In 10²¹ V/m², Vzz comes out as +25.1 (asymmetry 0.35) at U. That isn't given as a value, since the f shell may be partly filled, and this calculation can't be relied on for which of its orbitals are filled.", "By Löwdin's projections, Br1's p orbital along the axis of Vzz holds 1.69 electrons, and the two across it 1.83 each on average; Br2's p orbital along the axis of Vzz holds 1.75 electrons, and the two across it 1.81 each on average; Br3's p orbital along the axis of Vzz holds 1.75 electrons, and the two across it 1.84 each on average. These counts move charge from anions to cations, so they compare only between sites with like neighbours, and to about 0.03 electron. In our tests an imbalance of under 0.2 electron followed the gradient poorly.", "Where the asymmetry is near 1, Vzz's sign and axis say little.", "The remaining notes are on the crystal's structure and ground state.", "The magnetic order is undecided, since the lowest states are too close to rank with confidence.", "The electrons with a U may settle in several states, and this is the lowest that a search found in this cell."]}, "run_times": {"this_property": ["r²SCAN+U single point with electric field gradients (12 atoms, 80 k-points, spin-polarised): 49 s on 16 vCPUs (Intel Xeon).", "r²SCAN+U single point (12 atoms, 80 k-points, spin-polarised): 49 s on 16 vCPUs (Intel Xeon).", "Together these used 26 vCPU-minutes."]}}